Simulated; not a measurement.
{"formula": "PaPtCu", "space_group": "P6_3/mmc", "property": "electric field gradients and quadrupole couplings", "method": {"name": "r²SCAN", "program": "dft", "known_error": "These runs use's own PAW data, which differ from the ground state's."}, "notes": ["The gradients are for atoms at rest. Vzz is the tensor's principal value of largest size. A coupling is the size of eQVzz/h, for the isotope's tabulated quadrupole moment Q (Stone, IAEA, INDC(NDS)-0833, 2021).", "Spin–orbit coupling is left out, which can move the gradients at and beside Pa and Pt. In our tests it moved some heavy elements' by next to nothing, and Bi's in Bi₂Se₃ by over half.", "We haven't compared a gradient at Pt with measurement, so the known error doesn't cover it.", "The remaining notes are on the crystal's structure and ground state.", "Few compounds of Pa have been made, so a missing competing phase is likelier than usual.", "DFT can miss strong correlation in the 5f bands of protactinium, so the real states at the Fermi level may be quite different."], "caution": "Some of these results are doubtful; see the notes after them.", "values": {"sites": {"Pa": {"Vzz_1e21_V_per_m2": null}, "Pt": {"Vzz_1e21_V_per_m2": 48.4, "asymmetry": 0.0, "Vzz_axis": "along c"}, "Cu": {"Vzz_1e21_V_per_m2": 9.22, "asymmetry": 0.0, "isotope": "63Cu", "quadrupole_coupling_size_MHz": 49.0, "highest_NQR_line_MHz": 24.5}}}, "structure": {"cell": {"a": 4.448, "c": 6.375}, "sites": [["Pa", "2a", 0, 0, 0], ["Pt", "2c", "1/3", "2/3", 0.25], ["Cu", "2d", "1/3", "2/3", 0.75]], "relaxed_in": "r²SCAN", "starting_structure": "a calculated one from the Open Quantum Materials Database"}, "ground_state": {"method": "r²SCAN", "program": "dft", "energy_above_hull_meV_per_atom": 2, "magnetic_order": "none"}, "notes_on_the_results": {"notes": ["In 10²¹ V/m², Vzz comes out as +55.2 (asymmetry 0.00) at Pa. That isn't given as a value, since the f shell may be partly filled, and this calculation can't be relied on for which of its orbitals are filled.", "By Löwdin's projections in the DFT code, Pt's d orbitals hold 8.81 electrons, and dxy + dx²−y² − (dxz + dyz)/2 − dz² is −0.07, with z along the axis of Vzz. These counts move charge from anions to cations, so they compare only between sites with like neighbours, and to about 0.03 electron. A positive imbalance makes Vzz more positive, but uneven p orbitals, which aren't counted, often outweigh it.", "The gradient at Pt is what is left of large parts that cancel.", "At Cu, a coarser mesh of k-points may change the gradient by up to a quarter, or by 0.04 × 10²¹ V/m² where it is small."]}, "run_times": {"this_property": ["r²SCAN single point with electric field gradients (6 atoms, 4,212 k-points): 31 s on 4 vCPUs (Intel Xeon).", "r²SCAN single point with electric field gradients on a coarser k-mesh as a check (6 atoms, 1,960 k-points): 46 s on 4 vCPUs (Intel Xeon).", "r²SCAN single point (6 atoms, 968 k-points): 35 s on 4 vCPUs (Intel Xeon).", "Together these used 7.5 vCPU-minutes."]}}